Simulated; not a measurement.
{"formula": "K3Cu2HgCl9", "space_group": "C2/m", "property": "band gap", "method": {"name": "HSE06, without phonons or spin–orbit coupling", "program": "dft", "known_error": "In our tests on 44 magnetic insulators of 3d metals, HSE06 missed the measured gap, mostly an edge of absorption, by 0.7 eV on average, and was usually too wide."}, "notes": ["Whether the gap is direct is judged in the zone of the magnetic cell, which is twice as large as the crystal's primitive cell and folds its bands.", "HSE06 with spin–orbit coupling isn't set up here for magnets.", "Spin–orbit coupling, which is left out, may change this gap.", "The remaining notes are on the crystal's structure and ground state.", "r²SCAN binds monovalent Cu in halides too weakly against divalent Cu and the metal, by 0.3 to 0.5 eV for each Cu atom in our tests against measurement. So it makes the real CuCl, CuBr and CuI unstable, and halides with less Cu too stable.", "Without a U, r²SCAN+rVV10 can turn an insulating oxide or halide with moments into a metal.", "r²SCAN+rVV10 can give a metal moments that are too large, or that the real one lacks, and can choose the wrong order."], "values": {"band_gap_eV": 0.33, "gap_type": "direct", "least_direct_gap_eV": 0.33, "band_gap_with_spin_orbit_eV": null, "sizes_of_the_largest_moments_within_atomic_spheres_μB": {"Cu": 0.66}}, "structure": {"cell": {"a": 11.969, "b": 6.972, "c": 8.568, "beta": 90.41}, "sites": [["K", "2a", 0, 0, 0], ["K", "4i", 0.331, 0, 0.326], ["Cu", "4i", 0.3349, 0, 0.846], ["Hg", "2c", 0, 0, 0.5], ["Cl", "2b", 0, 0.5, 0], ["Cl", "4e", 0.25, 0.25, 0], ["Cl", "4i", 0.1816, 0, 0.6756], ["Cl", "8j", 0.0801, 0.2583, 0.3168]], "relaxed_in": "r²SCAN+rVV10", "starting_structure": "a calculated one from the Alexandria database"}, "ground_state": {"method": "r²SCAN+rVV10", "program": "dft", "energy_above_hull_meV_per_atom": 45, "band_gap_eV": 0.0, "band_gap_with_spin_orbit_eV": 0.0, "magnetic_order": "antiferromagnetic"}, "notes_on_the_results": {"notes": ["The remaining notes are on the crystal's structure and ground state.", "The crystal's relaxation began in space group P-3m1 with 15 atoms in the primitive cell, and didn't keep that symmetry.", "The ground state's Fermi level lies about 0.6 eV below a gap of about 0.7 eV, with 4 holes between them for every 30 atoms."]}, "run_times": {"this_property": ["HSE06 single point with band energies, 4 runs (30 atoms, 18 k-points, spin-polarised): from 1.9 min (bands at 5 k-points) to 2.7 min (bands at 13 k-points) on 32 vCPUs (Intel Xeon), summing to 9.3 min.", "PBEsol+U single point (30 atoms, 4 k-points, spin-polarised): 20 s on 4 vCPUs (Intel Xeon).", "HSE06 single point (30 atoms, 18 k-points, spin-polarised): 80 s on 32 vCPUs (Intel Xeon).", "Together these used 5.7 vCPU-hours."]}}